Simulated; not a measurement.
{"formula": "Y3PdAl3Sn2", "space_group": "P-62m", "property": "orbital make-up of the electronic states", "method": {"name": "r²SCAN, with Löwdin's projections of the states", "program": "our DFT code", "known_error": "In our tests on 61 crystals, our DFT code and VASP agreed within 0.05 eV on a centre and 1 point on a share nine times in ten, but another choice of orbitals often changes a share by 10 to 60% of itself, and typically moves a centre by 0.1 eV, or by 0.3 for an early metal's d and 0.7 for a metal's p."}, "notes": ["Our DFT code projects the states on free atoms' orbitals, made orthogonal by Löwdin's method, and our own script averages over energy, so counts and shares are approximate.", "A shell's centre is the mean energy of the middle 80% of its filled states, over all its element's atoms, and its marks are the means around their 10% and 90% points. Its count includes its share of the bonds, so a formally empty shell has one too.", "Energies are from the Fermi level, and states are counted down to −12 eV, or −17 for Y 4d, Al 3p, Sn 5s and Sn 5p. A shell may have gaps between its marks, so its centre is a mean and needn't be a level. Weight in a distant band can pull a mark far out, and the centre too.", "Densities of states are of both spins, and are converged to about 5%, except beside narrow peaks and in dips. Those at the Fermi level are averaged over about 0.1 eV, so beside a steep edge they take in its tail.", "The rest of the states lies in shells that aren't named, such as most elements' outer s, or in no orbital, as between the atoms. Most metals' empty p shells aren't projected on, so their neighbours' counts and shares take in part of that weight.", "The d shell of Y is wide enough to take in part of the neighbours' states, so its weight in the filled states and at the Fermi level can be too high.", "These states are calculated without spin–orbit coupling, which would split Sn 5p."], "values": {"filled_shells": {"Y 4d": {"electrons_per_atom": 2.2, "centre_eV": -2.46, "lower_mark_eV": -6.6, "upper_mark_eV": -0.4}, "Pd 4d": {"electrons_per_atom": 9.2, "centre_eV": -4.04, "lower_mark_eV": -5.1, "upper_mark_eV": -2.9}, "Al 3p": {"electrons_per_atom": 2.2, "centre_eV": -3.4, "lower_mark_eV": -7.7, "upper_mark_eV": -0.9}, "Sn 5s": {"electrons_per_atom": 1.2, "centre_eV": -8.19, "lower_mark_eV": -9.5, "upper_mark_eV": -4.4}, "Sn 5p": {"electrons_per_atom": 3.0, "centre_eV": -2.96, "lower_mark_eV": -5.7, "upper_mark_eV": -1.3}}, "states_at_the_fermi_level_per_eV_per_atom": 0.43, "mean_states_per_eV_per_atom_in_ranges_from_the_fermi_level": {"−1.5 to 0 eV": 0.37, "−0.3 to 0 eV": 0.45, "0 to 0.3 eV": 0.48, "0 to 1.5 eV": 0.52}, "shares_at_the_fermi_level_percent": {"Y 4d": 48, "Al 3p": 20, "Sn 5p": 10, "Pd 4d": 9, "Sn 5s": 2, "the rest": 11}, "states_at_the_fermi_level_per_eV_per_atom_of_its_element": {"Y 4d": 0.63, "Pd 4d": 0.34, "Al 3p": 0.26, "Sn 5s": 0.035, "Sn 5p": 0.2}}, "structure": {"cell": {"a": 7.23, "c": 4.371}, "sites": [["Y", "3f", 0.4001, 0, 0], ["Pd", "1a", 0, 0, 0], ["Al", "3g", 0.7782, 0, 0.5], ["Sn", "2d", "1/3", "2/3", 0.5]], "relaxed_in": "r²SCAN", "starting_structure": "a calculated one from the Alexandria database"}, "ground_state": {"method": "r²SCAN", "program": "our DFT code", "energy_above_hull_meV_per_atom": 31, "magnetic_order": "none"}, "notes_on_the_results": {"notes": ["Within 1.5 eV of the Fermi level the density of states, per eV and atom and averaged over about 0.1 eV, is highest (0.96) at +1.35 eV. Within 1.5 eV of the Fermi level it is lowest (0.21) at −0.75 eV."]}, "run_times": {"this_property": ["Our DFT code, r²SCAN single point with density of states (9 atoms, 288 k-points, 1,815-point k-mesh for the density of states): 18 s on 16 vCPUs (AMD EPYC)."]}}